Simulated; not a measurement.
{"material": "amorphous Si₀.₇Mg₀.₃O₁.₇ on SiGe", "family": "amorphous insulators on silicon, germanium and other cubic channels", "design": {"channel": "SiGe", "host": "Si", "guest": "Mg", "share": 0.3, "nitrogen": 0}, "what": "one cell of amorphous Si₀.₇Mg₀.₃O₁.₇", "formula": "Mg13O75Si31", "method": "Quenched from the melt with the learned potential PET-MAD, which also gave the vibrations, and relaxed with its cell in r²SCAN (our DFT code). The gap with vibrations is from one snapshot, so its difference from the gap at rest is noisy. A gap is at Γ. It passes over one filled level for every 20 anions, and up to as many empty ones that are spread over fewer than ten atoms. The optical permittivity is from r²SCAN in VASP.", "check_against_measurements": {"summary": "This method failed its check, against internal photoemission from one group on 12 channels and photoemission from seven groups on silicon. Between channels, a change in the insulator's conduction edge over the channel's valence edge was 0.68 eV off (root mean square), where 0.5 was allowed and predicting no change gives 0.70. A change of insulator was 0.69 eV off for electrons, against 0.64, and 0.87 for holes, against 0.92. Without silica, both were about twice as far off as predicting no change. Against internal photoemission, the conduction edges of insulators other than silica lay 0.5 eV too low on silicon, on average, and 0.5 eV too high on germanium. Barriers for holes were 0.7 eV too high on average, and Al₂O₃'s and HfO₂'s on silicon 0.9 to 2.3 eV too high. Nine of the alloy channels weren't compared, SiGe among them. The channel's gap, which the barrier for electrons subtracts, is unchecked, as are the density, the permittivity and the bonds.", "properties": {}}, "caveats": ["By our own rule, a cell is partly crystallised if its cations' strongest Bragg peak is over half a perfect crystal's. Glassy ones have 0.15 to 0.4 of it, and some lie between.", "The hybrid's gaps of these glasses can miss those of real films by about 2 eV either way. Silica's is 9.9 eV against a measured 8.9 (Afanas'ev and Stesmans, 2000)."], "quench_ps": 13.8, "partly_crystallised": false, "density_g_cm3": 2.394, "optical_permittivity_zz": 2.28, "gap_ev": {"r2scan": 5.038, "hse06": 6.151, "dielectric_dependent_pbe0": 8.824, "dielectric_dependent_pbe0_with_vibrations": 8.303}, "cations": {"Mg": {"anions_around": 4.538, "median_bond_angstrom": 2.01}, "Si": {"anions_around": 4.0, "median_bond_angstrom": 1.62}}, "largest_force_left_ev_angstrom": 0.019, "structure_from_learned_potential": {"lattice_angstrom": [[11.821, 0.0, 0.0], [0.0, 11.821, 0.0], [0.0, 0.0, 11.821]], "sites_fractional": [["O", 0.7639, 0.0861, 0.2379], ["O", 0.2665, 0.1618, 0.6449], ["O", 0.6388, 0.4257, 0.2918], ["O", 0.1034, 0.7417, 0.1025], ["O", 0.6821, 0.5628, 0.0954], ["O", 0.586, 0.0516, 0.3668], ["O", 0.7929, 0.0319, 0.4485], ["Si", 0.85, 0.5929, 0.4498], ["O", 0.4796, 0.5689, 0.2322], ["O", 0.0544, 0.362, 0.4242], ["O", 0.7815, 0.4602, 0.9418], ["O", 0.6437, 0.6657, 0.313], ["O", 0.414, 0.262, 0.7844], ["O", 0.445, 0.5452, 0.6629], ["Si", 0.4981, 0.5553, 0.7907], ["O", 0.4366, 0.4649, 0.8747], ["Si", 0.047, 0.5636, 0.7877], ["Si", 0.373, 0.9859, 0.9162], ["O", 0.1488, 0.5677, 0.4535], ["Si", 0.9243, 0.503, 0.2154], ["O", 0.2232, 0.9893, 0.2255], ["Si", 0.2599, 0.1003, 0.524], ["Si", 0.4692, 0.0167, 0.4279], ["Mg", 0.5757, 0.6809, 0.1466], ["Si", 0.7739, 0.0156, 0.7397], ["O", 0.7842, 0.3629, 0.7418], ["Si", 0.2421, 0.7152, 0.1093], ["O", 0.1993, 0.2773, 0.829], ["O", 0.6941, 0.0115, 0.0374], ["Mg", 0.0218, 0.2007, 0.1036], ["Mg", 0.7006, 0.391, 0.1347], ["Si", 0.7929, 0.5831, 0.0157], ["O", 0.206, 0.8282, 0.3733], ["O", 0.2968, 0.9559, 0.0228], ["Si", 0.0709, 0.3092, 0.8732], ["O", 0.0613, 0.4861, 0.2375], ["Mg", 0.7299, 0.3764, 0.5894], ["O", 0.89, 0.5859, 0.3188], ["O", 0.4789, 0.6736, 0.8534], ["O", 0.8519, 0.3871, 0.2203], ["Si", 0.8493, 0.138, 0.5137], ["O", 0.7182, 0.1142, 0.8176], ["Mg", 0.8481, 0.2194, 0.7794], ["O", 0.9912, 0.2021, 0.8454], ["O", 0.4163, 0.3008, 0.2332], ["Mg", 0.983, 0.0088, 0.9362], ["O", 0.5361, 0.7929, 0.685], ["O", 0.6099, 0.3265, 0.873], ["O", 0.8449, 0.1053, 0.6496], ["Si", 0.5945, 0.9219, 0.0072], ["Si", 0.1279, 0.461, 0.3608], ["O", 0.0387, 0.4265, 0.8039], ["Mg", 0.3399, 0.2965, 0.3869], ["Mg", 0.8906, 0.7742, 0.8399], ["O", 0.9518, 0.5887, 0.5384], ["O", 0.0886, 0.7721, 0.5477], ["O", 0.5283, 0.5388, 0.4564], ["O", 0.8632, 0.9425, 0.8108], ["Si", 0.6943, 0.7682, 0.3901], ["O", 0.2957, 0.1581, 0.1075], ["O", 0.9415, 0.6394, 0.7604], ["Si", 0.3635, 0.2748, 0.1105], ["Si", 0.2928, 0.1965, 0.7741], ["O", 0.4043, 0.9279, 0.3476], ["O", 0.0466, 0.2055, 0.2626], ["O", 0.461, 0.266, 0.0046], ["O", 0.4994, 0.0242, 0.9659], ["Si", 0.2128, 0.8279, 0.5105], ["Mg", 0.2973, 0.5778, 0.5708], ["O", 0.7832, 0.2544, 0.4887], ["O", 0.1042, 0.0662, 0.0417], ["O", 0.6922, 0.9432, 0.6569], ["O", 0.9798, 0.1546, 0.4775], ["O", 0.3963, 0.8802, 0.8342], ["Si", 0.7683, 0.1111, 0.103], ["O", 0.0664, 0.3367, 0.0078], ["Mg", 0.3506, 0.4749, 0.2051], ["O", 0.31, 0.082, 0.8454], ["Si", 0.7148, 0.0103, 0.3388], ["O", 0.7224, 0.8759, 0.3095], ["O", 0.2481, 0.4184, 0.3226], ["Si", 0.4836, 0.4525, 0.5564], ["O", 0.6119, 0.8579, 0.8847], ["O", 0.2265, 0.968, 0.5383], ["O", 0.0365, 0.8364, 0.9066], ["Si", 0.7065, 0.4231, 0.8343], ["O", 0.6324, 0.5266, 0.7832], ["Si", 0.2232, 0.0431, 0.0991], ["O", 0.3595, 0.4128, 0.518], ["O", 0.7989, 0.6975, 0.95], ["Si", 0.1149, 0.7417, 0.9619], ["O", 0.7722, 0.4864, 0.4769], ["Si", 0.0756, 0.6358, 0.5556], ["O", 0.2922, 0.3828, 0.074], ["O", 0.5598, 0.834, 0.0995], ["O", 0.1901, 0.1855, 0.4392], ["O", 0.5724, 0.3643, 0.5975], ["O", 0.2551, 0.7439, 0.9721], ["O", 0.7001, 0.2277, 0.0756], ["O", 0.3039, 0.7423, 0.5588], ["Si", 0.5731, 0.5398, 0.3269], ["Mg", 0.1516, 0.47, 0.067], ["Si", 0.4705, 0.3342, 0.8849], ["Mg", 0.773, 0.3629, 0.3639], ["O", 0.3222, 0.79, 0.1909], ["Mg", 0.6157, 0.1601, 0.9438], ["O", 0.8917, 0.1068, 0.0506], ["O", 0.2537, 0.5851, 0.1357], ["Si", 0.5851, 0.883, 0.5971], ["O", 0.798, 0.7188, 0.4621], ["O", 0.1005, 0.6092, 0.91], ["O", 0.9088, 0.5595, 0.0922], ["Si", 0.0626, 0.2249, 0.3922], ["Si", 0.5062, 0.8018, 0.8167], ["O", 0.6069, 0.8145, 0.4824], ["O", 0.382, 0.1229, 0.4534], ["Si", 0.2898, 0.8851, 0.2833], ["O", 0.1353, 0.5824, 0.6714], ["O", 0.4932, 0.9765, 0.5574]]}, "structure_after_r2scan": {"lattice_angstrom": [[12.291, -0.137, -0.081], [-0.137, 11.453, -0.083], [-0.081, -0.083, 11.762]], "sites_fractional": [["O", 0.7588, 0.0988, 0.2385], ["O", 0.2721, 0.1666, 0.6473], ["O", 0.641, 0.4202, 0.2893], ["O", 0.1072, 0.7491, 0.0998], ["O", 0.6884, 0.5658, 0.0965], ["O", 0.582, 0.0642, 0.3605], ["O", 0.7815, 0.0343, 0.4481], ["Si", 0.8501, 0.6039, 0.4482], ["O", 0.4841, 0.5625, 0.2255], ["O", 0.056, 0.3556, 0.428], ["O", 0.7782, 0.4608, 0.9411], ["O", 0.6441, 0.6624, 0.3119], ["O", 0.4078, 0.271, 0.792], ["O", 0.449, 0.5406, 0.664], ["Si", 0.5032, 0.5568, 0.7912], ["O", 0.4481, 0.4721, 0.885], ["Si", 0.0363, 0.5524, 0.7889], ["Si", 0.3741, 0.9885, 0.9213], ["O", 0.145, 0.5639, 0.458], ["Si", 0.9239, 0.5052, 0.2162], ["O", 0.2257, 0.9896, 0.2278], ["Si", 0.2647, 0.1005, 0.5265], ["Si", 0.4709, 0.0274, 0.4254], ["Mg", 0.5788, 0.6781, 0.1434], ["Si", 0.7797, 0.0147, 0.738], ["O", 0.7759, 0.3615, 0.7409], ["Si", 0.2388, 0.7168, 0.1062], ["O", 0.195, 0.2749, 0.8287], ["O", 0.6911, 0.0136, 0.0375], ["Mg", 0.0227, 0.1899, 0.1072], ["Mg", 0.705, 0.3926, 0.1335], ["Si", 0.7943, 0.5873, 0.0171], ["O", 0.2183, 0.8211, 0.3755], ["O", 0.297, 0.9527, 0.0233], ["Si", 0.0717, 0.2971, 0.8754], ["O", 0.0553, 0.4847, 0.2403], ["Mg", 0.7242, 0.3805, 0.5874], ["O", 0.8911, 0.593, 0.3181], ["O", 0.4836, 0.6794, 0.8513], ["O", 0.8512, 0.3863, 0.2219], ["Si", 0.8501, 0.1383, 0.5128], ["O", 0.7302, 0.1162, 0.8181], ["Mg", 0.8569, 0.2264, 0.7803], ["O", 0.993, 0.1844, 0.8491], ["O", 0.4098, 0.3053, 0.2392], ["Mg", 0.9848, 0.0093, 0.929], ["O", 0.5295, 0.8011, 0.6786], ["O", 0.6061, 0.3242, 0.8732], ["O", 0.8494, 0.1059, 0.6488], ["Si", 0.5902, 0.9252, 0.0064], ["Si", 0.1235, 0.4572, 0.3609], ["O", 0.0278, 0.4098, 0.8028], ["Mg", 0.3324, 0.2962, 0.3854], ["Mg", 0.8926, 0.7695, 0.8378], ["O", 0.9514, 0.6022, 0.5345], ["O", 0.0998, 0.7738, 0.5518], ["O", 0.526, 0.5339, 0.4507], ["O", 0.8653, 0.9384, 0.8065], ["Si", 0.6919, 0.7723, 0.3871], ["O", 0.2957, 0.1585, 0.1042], ["O", 0.9315, 0.6236, 0.7636], ["Si", 0.3646, 0.2777, 0.1126], ["Si", 0.2923, 0.1999, 0.7791], ["O", 0.4061, 0.9325, 0.3464], ["O", 0.0536, 0.1961, 0.2642], ["O", 0.4645, 0.2722, 0.0151], ["O", 0.4975, 0.0298, 0.9712], ["Si", 0.222, 0.8216, 0.5138], ["Mg", 0.2954, 0.5653, 0.5739], ["O", 0.7918, 0.2602, 0.4908], ["O", 0.1066, 0.0591, 0.0423], ["O", 0.6942, 0.9434, 0.6558], ["O", 0.9757, 0.145, 0.4738], ["O", 0.3973, 0.8836, 0.8337], ["Si", 0.7718, 0.1131, 0.1015], ["O", 0.0696, 0.3276, 0.0103], ["Mg", 0.346, 0.4816, 0.2107], ["O", 0.3105, 0.0848, 0.8514], ["Si", 0.7057, 0.0196, 0.3356], ["O", 0.709, 0.8814, 0.302], ["O", 0.2394, 0.4172, 0.3214], ["Si", 0.4836, 0.4491, 0.5536], ["O", 0.6081, 0.8697, 0.879], ["O", 0.2394, 0.9639, 0.544], ["O", 0.0384, 0.8329, 0.8994], ["Si", 0.7022, 0.4226, 0.8339], ["O", 0.6322, 0.5289, 0.7826], ["Si", 0.2231, 0.04, 0.0988], ["O", 0.3607, 0.4096, 0.5172], ["O", 0.8009, 0.7051, 0.9525], ["Si", 0.113, 0.7387, 0.9587], ["O", 0.7715, 0.4957, 0.4767], ["Si", 0.0752, 0.6347, 0.558], ["O", 0.2951, 0.3855, 0.0729], ["O", 0.5546, 0.8319, 0.0942], ["O", 0.1862, 0.1773, 0.4448], ["O", 0.5712, 0.3597, 0.5903], ["O", 0.2486, 0.7354, 0.9668], ["O", 0.7121, 0.2326, 0.0661], ["O", 0.3051, 0.7322, 0.5643], ["Si", 0.5733, 0.534, 0.3228], ["Mg", 0.1535, 0.4612, 0.0742], ["Si", 0.4733, 0.3366, 0.8941], ["Mg", 0.7729, 0.3649, 0.3631], ["O", 0.3227, 0.7922, 0.1864], ["Mg", 0.6275, 0.1589, 0.9375], ["O", 0.8919, 0.0986, 0.0559], ["O", 0.244, 0.5858, 0.1443], ["Si", 0.5871, 0.889, 0.5932], ["O", 0.7981, 0.7324, 0.4562], ["O", 0.091, 0.6008, 0.9111], ["O", 0.9067, 0.5622, 0.0929], ["Si", 0.0633, 0.2147, 0.3956], ["Si", 0.5047, 0.8104, 0.811], ["O", 0.6069, 0.8141, 0.48], ["O", 0.38, 0.1294, 0.4537], ["Si", 0.2936, 0.8855, 0.2841], ["O", 0.1217, 0.5755, 0.6762], ["O", 0.5038, 0.9888, 0.5532]]}, "run_times": ["r²SCAN and HSE06 on the channel's crystal in our DFT code (8 atoms): 40 s on 16 vCPUs (AMD EPYC).", "melt, quench and vibrations of the glass with PET-MAD, 6 runs (119 atoms): 2,478 to 2,575 s each on 4 vCPUs (AMD EPYC).", "r²SCAN relaxation of the glass in our DFT code, 6 runs (119 atoms): 84 to 289 s each on 16 vCPUs (AMD EPYC).", "levels of the glass in our DFT code, once with HSE06 and twice with dielectric-dependent PBE0, 6 runs (119 atoms): 257 to 471 s each on 16 vCPUs (AMD EPYC, Intel Xeon).", "melt and quench of the insulator on the channel with PET-MAD, 10 runs (239 atoms): 712 to 1,628 s each on 16 vCPUs (AMD EPYC, Intel Xeon).", "r²SCAN relaxation of the stack in our DFT code, 10 runs (239 atoms): 138 to 617 s each on 16 vCPUs (AMD EPYC, Intel Xeon)."]}